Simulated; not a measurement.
{"formula": "TeCl4", "space_group": "C2/c", "property": "a calculation that gave no result", "of": "relaxed structure and ground state", "method": {"name": "HSE06", "program": "VASP 6.6.1", "in_general": "The crystal is relaxed with density functional theory in VASP, a plane-wave PAW code, using HSE06, a hybrid functional with a quarter of exact exchange at short range, with spin. DFT starts from a learned potential's guess (PET-MAD or PET-OMat) where that lies near the starting structure, and from the starting structure too where the guess goes far. A few collinear magnetic orders are tried wherever a moment survives, and the relaxation keeps the starting symmetry unless such an order lowers it. All this is at 0 K, for perfectly ordered crystals, without zero-point energy, spin–orbit coupling, a Hubbard U or long-range dispersion forces. VASP gives the energies, forces and stresses, and our own optimiser moves the atoms and the cell, with the stress corrected for the finite cutoff."}, "notes": ["Its times may leave out other runs that it had begun."], "structure": {"relaxed_in": null, "starting_structure": "a measured one from the Crystallography Open Database", "before_relaxation": {"space_group": "C2/c", "cell": {"a": 17.076, "b": 10.404, "c": 15.252, "beta": 116.82}, "sites": [["Te", "8f", 0.0026, 0.233, 0.3911], ["Te", "8f", 0.1421, 0.4726, 0.819], ["Cl", "8f", 0.0004, 0.4872, 0.8784], ["Cl", "8f", 0.0009, 0.0115, 0.3774], ["Cl", "8f", 0.1064, 0.2408, 0.0585], ["Cl", "8f", 0.1166, 0.2384, 0.5472], ["Cl", "8f", 0.1334, 0.2482, 0.3156], ["Cl", "8f", 0.1339, 0.2503, 0.8107], ["Cl", "8f", 0.2426, 0.4855, 0.7566], ["Cl", "8f", 0.2451, 0.4745, 0.9826]]}}, "notes_on_the_results": {"notes": ["It was stopped before it finished."]}, "run_times": {"this_calculation": ["The learned potential PET-MAD, first guess at the structure, which DFT may not use (40 atoms): 17 s on 4 vCPUs (AMD EPYC).", "VASP, r²SCAN single point (40 atoms, 9 k-points, spin-polarised, light settings): 7.0 min on 16 vCPUs (AMD EPYC).", "The learned potential PET-OMat, finite-difference Hessian to precondition DFT's relaxation, 5 runs (40 atoms): 11 to 17 s each on 4 vCPUs, summing to 69 s.", "VASP, r²SCAN relaxation (40 atoms, 9 k-points, 6 steps): 25 min on 16 vCPUs (AMD EPYC).", "VASP, r²SCAN relaxation (40 atoms, 18 k-points, 3 steps): 22 min on 32 vCPUs (AMD EPYC).", "VASP, HSE06 relaxation, unconverged (40 atoms, 1 k-point, 26 steps): 3.6 h on 32 vCPUs (AMD EPYC).", "VASP, HSE06 relaxation (40 atoms, 1 k-point, 23 steps): 2.9 h on 32 vCPUs (AMD EPYC).", "VASP, HSE06 relaxation, unfinished (40 atoms, 3 k-points): 10 h on 32 vCPUs (AMD EPYC).", "Together these used 548 vCPU-hours."]}}